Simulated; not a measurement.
{"formula": "TaNb6W", "space_group": "Amm2", "property": "electric field gradients and quadrupole couplings", "method": {"name": "r²SCAN", "program": "dft", "known_error": "In our tests on 74 crystals, 83 quadrupole couplings of various elements lay typically 10% from the measured ones, and within 25% four times in five, though small ones can be far off."}, "notes": ["Spin–orbit coupling is left out, which can move the gradients at and beside Ta and W. In our tests it moved some heavy elements' by next to nothing, and Bi's in Bi₂Se₃ by over half."], "caution": "Some of these results are doubtful; see the notes after them.", "structure": {"cell": {"a": 4.636, "b": 6.577, "c": 9.283}, "sites": [["Ta", "2a", 0, 0, 0], ["Nb", "2a", 0, 0, 0.5001], ["Nb", "2b", 0.5, 0, 0.2469], ["Nb", "4d", 0, 0.2456, 0.7498], ["Nb", "4e", 0.5, 0.2474, 0.5001], ["W", "2b", 0.5, 0, 0.7524]], "relaxed_in": "r²SCAN", "starting_structure": "a calculated one from the Alexandria database"}, "values": {"sites": null}, "ground_state": {"method": "r²SCAN", "program": "dft", "energy_above_hull_meV_per_atom": 24, "magnetic_order": "none"}, "notes_on_the_results": {"notes": ["The gradients are for atoms at rest. Vzz is the tensor's principal value of largest size, in 10²¹ V/m², and η its asymmetry. C_Q is the size of eQVzz/h, for ⁹³Nb, which has spin 9/2 and Q = −320 mb (Stone, IAEA, INDC(NDS)-0833, 2021). A site's number counts its element's sites in the structure's order. None is given as a value, since a gradient at Nb didn't settle.", "The gradient at Nb1 didn't settle, since its Vzz of about +0.17 changes by 0.10 on a coarser mesh of k-points.", "At Nb2, Vzz = −0.52 along c and η = 0.92, so ⁹³Nb has C_Q = 4.01 MHz and its highest NQR line at 0.620 MHz. A coarser mesh of k-points changes it by 9%.", "At Nb3, Vzz = +2.02 towards a neighbouring Nb and η = 0.57, so ⁹³Nb has C_Q = 15.6 MHz and its highest NQR line at 2.53 MHz.", "At Nb4, Vzz = −3.73 towards a neighbouring W and η = 0.15, so ⁹³Nb has C_Q = 28.9 MHz and its highest NQR line at 4.80 MHz.", "By Löwdin's projections, Nb2's d orbitals hold 4.35 electrons, and dxy + dx²−y² − (dxz + dyz)/2 − dz² is −0.01, with z along the axis of Vzz; Nb3's d orbitals hold 4.37 electrons, and dxy + dx²−y² − (dxz + dyz)/2 − dz² is 0.00, with z along the axis of Vzz; Nb4's d orbitals hold 4.37 electrons, and dxy + dx²−y² − (dxz + dyz)/2 − dz² is +0.05, with z along the axis of Vzz. These counts move charge from anions to cations, so they compare only between sites with like neighbours, and to about 0.03 electron. A positive imbalance makes Vzz more positive, but uneven p orbitals, which aren't counted, often outweigh it.", "Vzz at other sites: Ta −0.34, W +1.21. Vzz at Ta is unsure, since it changes much with the k-points.", "At another element's site that isn't called unsure, a coarser mesh of k-points may change the gradient by up to a quarter, or by 0.04 × 10²¹ V/m² where it is small.", "The remaining notes are on the crystal's structure and ground state.", "Another structure of this formula, one from OQMD in space group P4/mmm, lies 5 meV per atom below the crystal."]}, "run_times": {"this_property": ["r²SCAN single point with electric field gradients, 2 runs (8 atoms): 11 s (1,408 k-points) and 57 s (2,808 k-points) on 16 vCPUs.", "r²SCAN single point (8 atoms, 648 k-points): 54 s on 4 vCPUs (Intel Xeon).", "Together these used 22 vCPU-minutes."]}}